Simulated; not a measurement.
{"series": "Guests making the same hops into vacancies of amorphous Ni₅₀Zr₅₀, in which only the guest changes", "guest": "Rh", "host": "amorphous Ni₅₀Zr₅₀", "what": "One Rh atom on a site of Ni or Zr, hopping into a vacancy of that site's element beside it. A real glass needn't diffuse by vacancies, which can close up, above all when it's warm.", "method": "Plane-wave PAW DFT in our DFT code, in neutral cells at the host's own lattice, with a Gaussian smearing of 0.1 eV and no vibrational terms. r²SCAN relaxed the atoms to about 0.025 eV/Å, and ran climbing-image elastic bands to 0.06, at the one k-point (¼, ¼, ¼) and without the program's default test that a top has only one unstable direction. Its energies are single points with a search for lower electronic states, on a shifted 2×2×2 mesh, with a smooth cutoff centred on 510 eV, and are extrapolated to no smearing. PBEsol and RPBE have the same structures, scaled to the host's volume in that functional, with no relaxation or search of their own, so a very low barrier can come out negative. They start from r²SCAN's state, or for a foreign guest from V to Ni afresh, with a moment on it.", "search": "The learned potential PET-MAD-S 1.6 tried 96 random vacancies, each with up to three of its nearest like atoms. 54 stayed open at both ends of a hop with a barrier, and each took its easiest such hop. r²SCAN ran 12 of them for the host's own atom, and these are among those that it confirmed. So they aren't a fair sample of all its sites, and probably favour that atom over a guest. A guest starts from that atom's band. The potential also relaxed three bowed paths for it, and r²SCAN ran the lowest that went another way, if that was about as low. Other neighbours' hops, and the vacancy's way back round the guest, weren't tried.", "definitions": "The substitution energy is that of exchanging a host atom for the guest, with both elements as reservoirs. It and the binding count from any lower state to which the host relaxed once its atom was put back (host_settled_by_eV). A vacancy's formation energy is against its own element too. The binding is positive where the guest makes the vacancy cheaper to form. The barrier is the path's top over its start. The activation over the host's own atom is the guest's barrier, less that atom's on the same hop and less the binding. An element's reference is its crystal, relaxed in each functional: face-centred cubic Rh; face-centred cubic Ni (μB an atom: 0.7 in r²SCAN, 0.6 in PBEsol, 0.7 in RPBE); hexagonal close-packed Zr. A rate is (kT/h) exp(−barrier/kT), with that prefactor assumed, for a guest that is already at the start. It ignores the hop back, and so is no rate of diffusion. Neighbours lie within 0.45 Å of the sum of the two covalent radii. Charges and volumes are Bader's, and are null where the program warned of unstable basins at or beside the guest, and for Be, whose charges proved erratic. Moments are Hirshfeld's, and in a host that is otherwise no magnet a small one on the cell alone may be an artefact. atoms_near lists those within 3.6 Å of the guest, by their x, y and z from it in Å. band is at the one k-point, and gives each image's distance of the guest from its start in Å, and its energy in eV. Of the other bands, an unfinished one was usually stopped as too high, so its top is no saddle, and one to no well ends under 0.05 eV below its top. band's_warnings are the program's own codes. estimated_change_at_a_relaxed_volume_eV comes from the pressures and the bulk modulus, and isn't included in any value.", "lab_check": "This missed its check. In 14 cases in glasses of metals alone, changes between guests in the main method's mean activation over the host's own atom were set against those in measured activation energies of diffusion (Hahn et al., 1987; Dörner and Mehrer, 1991; Sharma et al., 1994; Faupel et al., 2003). They were off by a mean of 0.28 eV, or 99% of their measured size, and 3 of the 6 over 0.3 eV had the right sign. No barrier, binding, substitution energy or vacancy's energy was checked by itself.", "known_errors": "Sites differ, and one guest's barriers in one host scatter by a median 60% of their mean. A missed path leaves a barrier too high. Twice as many bowed paths from another seed moved 48 barriers by a mean of 0.000 eV (0.0% of their mean size). Going from the one k-point to the mesh moved 1309 barriers of voids and vacancies by a mean of 0.05 eV (5% of their mean size), and a 3×3×3 mesh then moved 16 voids' barriers by a mean of 0.02 eV (1% of their mean size). VASP's r²SCAN, on the same structures, differed from 23 barriers by a mean of 0.005 eV (0.5% of their mean size). The test of a top's order left 13 voids' barriers unchanged, 12 of them in metallic glasses. Three more, in trial cells of nitrides, gave no comparison, as the repeat found a lower start. No larger cell was tried.", "the_host": {"cells": "3 periodic cells with no surface, chosen from four or five for a low energy and no strong Bragg peak, though so small a cell can be partly ordered or demixed. Learned potentials quenched them from the melt (NEP89, under 1 GPa, at about 1, 20 and 30 K/ps). The learned PET-MAD-S 1.6 annealed each briefly and kept whichever of 380 or more local disturbances, swaps of unlike atoms among them, lowered it, and r²SCAN relaxed it to about zero stress. Such a glass can still settle further, and a deposited film can be more porous, less pure or crystalline.", "atoms_in_a_cell": {"Ni": 50, "Zr": 50}, "in_r²SCAN_without_spin": {"density_g_cm3": 7.52, "one_cell's_rough_bulk_modulus_GPa": 140, "states_at_the_Fermi_level_per_eV_and_atom": 0.84, "mean_Bader_charges_e": {"Ni": -1.28, "Zr": 1.28}}}, "over_the_hops": {"on_Ni_sites": {"substitution_energy_eV": {"count": 2, "mean": {"r²SCAN": -0.81, "PBEsol": -0.62, "RPBE": -0.67}, "r²SCAN's_range": [-0.84, -0.79], "r²SCAN's_standard_error": 0.03, "methods'_agreement_beyond_0.05_eV": {"on_each_member's_sign": {"agree": 2, "disagree": 0}, "on_each_pair's_order": {"agree": 0, "disagree": 0, "too_close_to_tell": 1}}}, "binding_to_the_vacancy_eV": {"count": 1, "mean": {"r²SCAN": -0.07, "PBEsol": -0.1, "RPBE": -0.09}, "methods'_agreement_beyond_0.05_eV": {"on_each_member's_sign": {"agree": 1, "disagree": 0}}}, "barrier_eV": {"count": 1, "mean": {"r²SCAN": 0.52, "PBEsol": 0.48, "RPBE": 0.47}, "methods'_agreement_beyond_0.05_eV": {"on_each_member's_sign": {"agree": 1, "disagree": 0}}}, "activation_over_the_host's_own_atom_eV": {"count": 1, "mean": {"r²SCAN": -0.01, "PBEsol": -0.01, "RPBE": -0.01}, "methods'_agreement_beyond_0.05_eV": {"on_each_member's_sign": {"agree": 0, "disagree": 0, "too_close_to_tell": 1}}}}, "on_Zr_sites": {"substitution_energy_eV": {"count": 2, "mean": {"r²SCAN": -0.6, "PBEsol": -0.54, "RPBE": -0.56}, "r²SCAN's_range": [-0.96, -0.24], "r²SCAN's_standard_error": 0.36, "methods'_agreement_beyond_0.05_eV": {"on_each_member's_sign": {"agree": 2, "disagree": 0}, "on_each_pair's_order": {"agree": 1, "disagree": 0}}}, "binding_to_the_vacancy_eV": {"count": 1, "mean": {"r²SCAN": -0.24, "PBEsol": -0.26, "RPBE": -0.2}, "methods'_agreement_beyond_0.05_eV": {"on_each_member's_sign": {"agree": 1, "disagree": 0}}}, "barrier_eV": {"count": 1, "mean": {"r²SCAN": 0.68, "PBEsol": 0.74, "RPBE": 0.72}, "methods'_agreement_beyond_0.05_eV": {"on_each_member's_sign": {"agree": 1, "disagree": 0}}}, "activation_over_the_host's_own_atom_eV": {"count": 1, "mean": {"r²SCAN": 0.78, "PBEsol": 0.8, "RPBE": 0.76}, "methods'_agreement_beyond_0.05_eV": {"on_each_member's_sign": {"agree": 1, "disagree": 0}}}}}, "hops": [{"hop": 1, "cell": 1, "between_sites_of": "Ni", "no_barrier": "The guest hardly rests at its start, as its path rises by under 0.05 eV, on the band or in the single points.", "no_binding": "The pair falls from its start with hardly any barrier, so that is no resting place.", "substitution_energy_eV": {"r²SCAN": -0.79, "PBEsol": -0.6, "RPBE": -0.65}, "barrier_of_the_host's_own_atom_eV": {"r²SCAN": 0.18, "PBEsol": 0.24, "RPBE": 0.22}, "vacancy's_formation_energy_with_no_guest_eV": {"r²SCAN": 1.71, "PBEsol": 1.78, "RPBE": 1.68}, "in_r²SCAN": {"with_no_vacancy": {"distance_from_the_site_Å": 0.1, "neighbours": {"Ni": {"count": 2, "shortest_Å": 2.6, "mean_Å": 2.65}, "Zr": {"count": 8, "shortest_Å": 2.55, "mean_Å": 2.88}}, "charge_e": -1.8, "volume_Å³": 23.2, "moment_μB": 0.0}, "at_the_start": {"neighbours": {"Ni": {"count": 1, "shortest_Å": 2.73, "mean_Å": 2.73}, "Zr": {"count": 7, "shortest_Å": 2.6, "mean_Å": 2.81}}, "charge_e": -1.93, "volume_Å³": 26.5, "moment_μB": 0.0, "atoms_near": "Zr -1.66 -1.47 -1.36; Zr 1.06 2.41 0.29; Ni -1.48 -1.88 1.32; Zr -0.98 0.30 2.57; Zr 2.62 -0.34 0.94; Zr 1.02 -2.60 -0.36; Zr -0.61 1.46 -2.39; Zr 2.15 -0.16 -2.29"}}}, {"hop": 2, "cell": 1, "between_sites_of": "Zr", "no_barrier": "Beside this guest, a host atom (Zr) moved into the vacancy, so the guest doesn't make this hop.", "no_binding": "The vacancy didn't stay open beside this guest.", "substitution_energy_eV": {"r²SCAN": -0.24, "PBEsol": -0.21, "RPBE": -0.23}, "barrier_of_the_host's_own_atom_eV": {"r²SCAN": 0.15, "PBEsol": 0.15, "RPBE": 0.18}, "vacancy's_formation_energy_with_no_guest_eV": {"r²SCAN": 2.95, "PBEsol": 3.17, "RPBE": 2.8}, "in_r²SCAN": {"with_no_vacancy": {"distance_from_the_site_Å": 0.1, "neighbours": {"Ni": {"count": 5, "shortest_Å": 2.53, "mean_Å": 2.68}, "Zr": {"count": 8, "shortest_Å": 2.95, "mean_Å": 3.11}}, "charge_e": -1.04, "volume_Å³": 20.9, "moment_μB": 0.0}, "at_the_start": {"neighbours": {"Ni": {"count": 5, "shortest_Å": 2.51, "mean_Å": 2.7}, "Zr": {"count": 7, "shortest_Å": 2.62, "mean_Å": 3.0}}, "charge_e": -1.19, "volume_Å³": 21.0, "moment_μB": 0.0, "atoms_near": "Ni 2.34 0.28 0.86; Zr -1.17 -2.15 0.93; Ni -2.42 -0.11 -1.00; Ni 1.10 2.19 -1.01; Ni 0.69 -1.99 -1.83; Zr 0.59 -0.15 2.84; Ni -1.41 1.79 1.87; Zr -1.63 2.41 -0.68; Zr -0.64 -0.01 -2.95; Zr 2.06 -2.29 0.40; Zr 2.53 0.16 -1.84; Zr 1.07 2.65 1.54; Ni -1.69 -2.34 -1.81"}}}, {"hop": 3, "cell": 2, "between_sites_of": "Zr", "barrier_eV": {"r²SCAN": 0.68, "PBEsol": 0.74, "RPBE": 0.72}, "end_over_start_eV": {"r²SCAN": 0.12, "PBEsol": 0.25, "RPBE": 0.26}, "substitution_energy_eV": {"r²SCAN": -0.96, "PBEsol": -0.86, "RPBE": -0.88}, "binding_to_the_vacancy_eV": {"r²SCAN": -0.24, "PBEsol": -0.26, "RPBE": -0.2}, "activation_over_the_host's_own_atom_eV": {"r²SCAN": 0.78, "PBEsol": 0.8, "RPBE": 0.76}, "barrier_of_the_host's_own_atom_eV": {"r²SCAN": 0.14, "PBEsol": 0.2, "RPBE": 0.16}, "vacancy's_formation_energy_with_no_guest_eV": {"r²SCAN": 1.67, "PBEsol": 1.68, "RPBE": 1.5}, "log10_of_the_hop's_rate_per_s": {"100 °C": {"r²SCAN": 3.7, "PBEsol": 2.8, "RPBE": 3.2, "spread": 0.9}, "400 °C": {"r²SCAN": 8.0, "PBEsol": 7.6, "RPBE": 7.7, "spread": 0.4}}, "in_r²SCAN": {"with_no_vacancy": {"distance_from_the_site_Å": 0.1, "neighbours": {"Ni": {"count": 6, "shortest_Å": 2.59, "mean_Å": 2.72}, "Zr": {"count": 6, "shortest_Å": 2.67, "mean_Å": 2.92}}, "charge_e": -1.15, "volume_Å³": 20.0, "moment_μB": 0.0}, "at_the_start": {"neighbours": {"Ni": {"count": 6, "shortest_Å": 2.55, "mean_Å": 2.73}, "Zr": {"count": 5, "shortest_Å": 2.67, "mean_Å": 2.87}}, "charge_e": -1.14, "volume_Å³": 20.6, "moment_μB": 0.0, "atoms_near": "Ni 0.62 -1.74 1.76; Ni 0.61 2.08 -1.40; Ni 2.47 0.68 -0.53; Zr 0.59 2.21 1.38; Zr -1.75 -0.16 -2.03; Zr 0.90 -2.28 -1.19; Ni 0.96 -0.07 -2.63; Ni -1.56 -2.41 -0.27; Ni 2.06 0.33 2.06; Zr -2.74 -0.60 1.15; Zr -2.23 2.33 -0.03; Ni -1.81 1.46 2.46"}, "at_the_top": {"neighbours": {"Ni": {"count": 4, "shortest_Å": 2.38, "mean_Å": 2.68}, "Zr": {"count": 5, "shortest_Å": 2.58, "mean_Å": 2.96}}, "charge_e": -1.07, "volume_Å³": 21.6, "moment_μB": 0.0, "atoms_near": "Ni 1.45 -1.86 -0.35; Ni -1.56 1.82 0.67; Zr 1.04 2.27 -0.63; Zr -2.50 -0.39 -0.70; Ni 2.73 0.49 0.03; Zr 0.09 1.49 2.62; Ni 0.18 -2.28 2.04; Ni -1.00 -2.15 -2.07; Zr -0.55 0.24 -3.17; Ni -2.28 0.00 2.28; Zr 2.28 -0.88 2.28"}, "moving_most_across_the_top": "the guest", "at_the_end": {"neighbours": {"Ni": {"count": 4, "shortest_Å": 2.48, "mean_Å": 2.52}, "Zr": {"count": 6, "shortest_Å": 2.64, "mean_Å": 2.94}}, "charge_e": -1.23, "volume_Å³": 21.1, "moment_μB": 0.0}, "jump_Å": 3.26, "neighbours_left_behind": 8, "other_atoms_that_moved_over_1_Å": [], "band": [[0.0, 0.0], [0.2, 0.08], [0.6, 0.27], [0.9, 0.41], [1.2, 0.48], [1.6, 0.6], [2.0, 0.7], [2.5, 0.56], [2.9, 0.36], [3.1, 0.24], [3.3, 0.2]], "other_bands'_tops_eV": ["0.70"], "moved_with_spin": false, "rise_in_the_cell's_pressure_from_start_to_top_GPa": 0.18, "estimated_change_at_a_relaxed_volume_eV": {"barrier": 0.03}}}, {"hop": 4, "cell": 3, "between_sites_of": "Ni", "barrier_eV": {"r²SCAN": 0.52, "PBEsol": 0.48, "RPBE": 0.47}, "end_over_start_eV": {"r²SCAN": 0.16, "PBEsol": 0.16, "RPBE": 0.14}, "substitution_energy_eV": {"r²SCAN": -0.84, "PBEsol": -0.64, "RPBE": -0.7}, "binding_to_the_vacancy_eV": {"r²SCAN": -0.07, "PBEsol": -0.1, "RPBE": -0.09}, "activation_over_the_host's_own_atom_eV": {"r²SCAN": -0.01, "PBEsol": -0.01, "RPBE": -0.01}, "barrier_of_the_host's_own_atom_eV": {"r²SCAN": 0.6, "PBEsol": 0.59, "RPBE": 0.57}, "vacancy's_formation_energy_with_no_guest_eV": {"r²SCAN": 1.24, "PBEsol": 1.26, "RPBE": 1.25}, "log10_of_the_hop's_rate_per_s": {"100 °C": {"r²SCAN": 5.8, "PBEsol": 6.4, "RPBE": 6.5, "spread": 0.7}, "400 °C": {"r²SCAN": 9.2, "PBEsol": 9.5, "RPBE": 9.6, "spread": 0.4}}, "in_r²SCAN": {"with_no_vacancy": {"distance_from_the_site_Å": 0.0, "neighbours": {"Ni": {"count": 2, "shortest_Å": 2.8, "mean_Å": 2.89}, "Zr": {"count": 8, "shortest_Å": 2.64, "mean_Å": 2.8}}, "charge_e": -2.01, "volume_Å³": 23.8, "moment_μB": 0.0}, "at_the_start": {"neighbours": {"Ni": {"count": 1, "shortest_Å": 2.82, "mean_Å": 2.82}, "Zr": {"count": 8, "shortest_Å": 2.62, "mean_Å": 2.82}}, "charge_e": -2.17, "volume_Å³": 26.2, "moment_μB": 0.0, "atoms_near": "Zr -1.83 1.28 1.38; Zr 1.89 1.17 -1.46; Zr 0.64 -2.33 -1.13; Zr 1.88 0.82 1.77; Zr -0.98 -1.96 1.60; Zr -2.45 -0.84 -0.97; Ni 0.24 2.68 0.84; Zr -1.06 2.29 -1.73; Zr -0.14 -0.24 -3.36"}, "at_the_top": {"neighbours": {"Zr": {"count": 8, "shortest_Å": 2.55, "mean_Å": 2.88}}, "charge_e": -2.05, "volume_Å³": 26.6, "moment_μB": 0.0, "atoms_near": "Zr -0.82 -1.07 -2.16; Zr 0.65 2.28 1.02; Zr 0.43 -0.90 2.43; Zr -2.41 -0.84 0.68; Zr 2.41 -0.15 -1.39; Zr 0.30 2.18 -2.11; Zr -0.52 -3.21 0.36; Ni 2.75 0.61 1.86; Zr -2.73 2.29 0.23"}, "moving_most_across_the_top": "the guest", "at_the_end": {"neighbours": {"Ni": {"count": 2, "shortest_Å": 3.01, "mean_Å": 3.03}, "Zr": {"count": 8, "shortest_Å": 2.62, "mean_Å": 2.86}}, "charge_e": -1.95, "volume_Å³": 24.8, "moment_μB": 0.0}, "jump_Å": 2.98, "neighbours_left_behind": 5, "other_atoms_that_moved_over_1_Å": [], "band": [[0.0, 0.0], [0.2, 0.02], [0.5, 0.12], [0.9, 0.25], [1.3, 0.36], [1.8, 0.5], [2.0, 0.53], [2.4, 0.47], [2.8, 0.27], [3.0, 0.2]], "moved_with_spin": false, "rise_in_the_cell's_pressure_from_start_to_top_GPa": 0.02, "estimated_change_at_a_relaxed_volume_eV": {"barrier": 0.0}}}], "run_times": ["r²SCAN relaxations and elastic bands in our DFT code, for a hop into a vacancy, 3 runs (99 atoms): 35 to 52 s each on one H200.", "searches for lower electronic states, and single points in r²SCAN, PBEsol and RPBE, in our DFT code, 11 runs (99 to 100 atoms): 38 to 144 s each on one H200.", "a search for paths on the learned potential PET-MAD-S 1.6, 4 runs (99 atoms): 311 to 1,120 s each on 4 vCPUs (AMD EPYC).", "r²SCAN relaxations and elastic bands in our DFT code, for a hop into a vacancy, 4 runs (99 atoms): 676 to 1,820 s each on 16 vCPUs (AMD EPYC, Intel Xeon).", "r²SCAN relaxations in our DFT code, of a guest on the host's site, 4 runs (100 atoms): 179 to 244 s each on 8 vCPUs (AMD EPYC).", "searches for lower electronic states, and single points in r²SCAN, PBEsol and RPBE, in our DFT code, 4 runs (100 atoms): 1,360 to 2,866 s each on 16 vCPUs (AMD EPYC, Intel Xeon).", "r²SCAN relaxations and elastic bands in our DFT code, for a hop into a vacancy (99 atoms): 28 s on one H100.", "r²SCAN relaxation of an element's crystal in our DFT code, 3 runs (1 to 2 atoms): 7 to 12 s each on 8 vCPUs (AMD EPYC).", "PBEsol relaxation of an element's crystal in our DFT code, 3 runs (1 to 2 atoms): 7 to 8 s each on 8 vCPUs (AMD EPYC).", "RPBE relaxation of an element's crystal in our DFT code, 3 runs (1 to 2 atoms): 8 to 9 s each on 8 vCPUs (AMD EPYC)."]}